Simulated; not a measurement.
{"formula": "C7H2AgI3O2", "space_group": "P2_1/c", "property": "band gap", "method": {"name": "HSE06, without phonons or spin–orbit coupling, but for the values that name the coupling", "program": "dft", "known_error": "In our tests on 80 compounds of Cu or Ag, HSE06 missed the measured gap by 0.35 eV on average, and was usually too narrow."}, "notes": ["The change that spin–orbit coupling makes to the gap is from HSE06 made self-consistent with it."], "values": {"band_gap_eV": 3.4, "gap_type": "direct", "valence_top_at": "Γ", "conduction_bottom_at": "Γ", "least_direct_gap_eV": 3.4, "band_gap_with_spin_orbit_eV": 3.33, "least_direct_gap_with_spin_orbit_eV": 3.33}, "structure": {"cell": {"a": 12.939, "b": 5.714, "c": 16.325, "beta": 120.77}, "sites": [["Ag", "4e", 0.0194, 0.1984, 0.0559], ["H", "4e", 0.2816, 0.104, 0.6818], ["H", "4e", 0.411, 0.2076, 0.4736], ["C", "4e", 0.1385, 0.7409, 0.1646], ["C", "4e", 0.2131, 0.6345, 0.3386], ["C", "4e", 0.2132, 0.5985, 0.2537], ["C", "4e", 0.2823, 0.0124, 0.9162], ["C", "4e", 0.2847, 0.077, 0.7487], ["C", "4e", 0.3571, 0.1816, 0.9124], ["C", "4e", 0.358, 0.2113, 0.8285], ["O", "4e", 0.0752, 0.6261, 0.0887], ["O", "4e", 0.1463, 0.5408, 0.672], ["I", "4e", 0.1061, 0.6022, 0.8474], ["I", "4e", 0.2729, 0.0112, 0.0408], ["I", "4e", 0.464, 0.0189, 0.3227]], "relaxed_in": "r²SCAN+rVV10", "starting_structure": "a measured one from the Crystallography Open Database"}, "ground_state": {"method": "r²SCAN+rVV10", "program": "dft", "energy_above_hull_meV_per_atom": 350, "band_gap_eV": 2.42, "band_gap_with_spin_orbit_eV": 2.41, "magnetic_order": "none"}, "run_times": {"this_property": ["HSE06 single point with band energies, 2 runs (60 atoms): 36 s (4 k-points, bands at 1 k-point) and 95 s (9 k-points, bands at 8 k-points) on 32 vCPUs (Intel Xeon).", "HSE06+SOC single point with band energies (60 atoms, 4 k-points, bands at 1 k-point): 3.3 min on 32 vCPUs (Intel Xeon).", "Together these used 2.9 vCPU-hours."]}}